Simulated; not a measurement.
{"step": "Ni(dmap)2* → Ni(CH3N(CH3)CH2C(CH3)O)(dmap)* + H*", "covered_by": "CH3CH(CH2)CH3*, 3 in the cell, or 1.8 a nm²", "abbreviations": {"CH3CH(CH2)CH3": "isobutyl, C4H9", "dmap": "1-dimethylamino-2-propoxide, C5H12NO"}, "face": "NiAl(110)", "about": "Part of a network of reactions for the thermal atomic layer deposition of NiAl on itself. The slab was cut from the crystal at rev-vdW-DF2's lattice (a = 2.881 Å), and is 6.2 Å thick, with its lowest 50% of atoms held and Al and Ni outermost. In rev-vdW-DF2 it had the lowest surface energy of 8 endings of 5 low-index faces that aren't polar, each in its smallest cell, at chemical potentials midway between those of the film's equilibria with its two neighbouring solids. In rev-vdW-DF2's tests of this slab with Cl, CO and an adatom, a finer k-mesh than the energies' moved an energy of adsorption by up to 0.02 eV (1.2%), a wider cell (where the site was the same) by 0.01 eV (1.1%), and more held layers by 0.04 eV (2.9%), where the percentages are of those energies' mean size.", "method": "Plane-wave PAW DFT in our DFT code. rev-vdW-DF2 made the structures and vibrations, from starts that learned potentials proposed, and r²SCAN+rVV10, optB88-vdW and RPBE are single points on those structures. optB88-vdW is close kin to rev-vdW-DF2, so their agreement shows little. RPBE has no dispersion, so it binds large fragments too weakly, to the slab and to each other. A star marks what is adsorbed. Energies are electronic, with no zero-point energy unless they say so. PET-MAD ran with D3 dispersion. The slab is Al56Ni56, with its lowest 56 atoms held, in a cell of 1.64 nm² by 25 Å, with a dipole correction. Its k-mesh is 2×2 shifted for structures and 3×3 for energies, which are extrapolated from a Gaussian smearing of 0.2 eV. Each energy had a search for lower electronic states. rev-vdW-DF2's also tested for a magnet, and the other methods have spin only where it found one. In a bond or a structure the slab's atoms are marked (s) and the layer's (l), and z is from the slab's highest atom under the layer alone. Atoms count as bonded within 1.22 times the sum of their covalent radii plus 0.1 Å, and hollows of different stacking aren't told apart. Wavenumbers are with the slab held still, so by the reduced mass the stretch of a bond to one of its atoms is too low, by up to about half where that atom is much the lighter. The layer is held still too, so the stretch of a heavy atom's bond to one of its light atoms can be several times too low. The layer's copies are spectators, and whatever the equation names is added to them. Every structure has that same count, which stay whole on the slab but are arranged anew, and its energy is taken against the layer alone, as its own search arranged it, which needn't be the lowest way. What is added can squeeze the spectators into the rest of a small cell, which can cost more than on a wide face at this coverage. Only a metal atom that is added, bare or in a complex, may bond to spectators, and not if one of its ligands is their like. Any other bond to one counts as another species, and so as another step. Whether such a layer would form, or last at a process's temperature, isn't tested here. Each reactant and product is at its lowest found, in a cell of its own with the whole layer. But Ni(dmap)2* was sought by landing the free molecule, so a lower form may lie behind a barrier. A path may pass through such a form, and the values still count from the given one.", "the_layer_alone_in_rev-vdW-DF2": {"copies_by_their_bonds": {"C to 1 Al": 2, "C to 1 Al and 1 Ni": 1}}, "search": "The learned potential PET-MAD began 18 scans and 40 guesses with the bonds half made, tried tops in 112 further arrangements of the spectators, and refined the lowest. A further search put DFT's top on the clean face among the spectators. Another search began from a low pose of Ni(dmap)2* that DFT had relaxed. DFT tried only the lowest few paths, and a lower one may exist. Moves between sites, of the spectators too, are taken to be faster than the step.", "known_errors": ["Against 15 barriers of small molecules on Ru, Rh, Ir and NiAl, derived from measurements (three are those of functionals that match molecular beams, one of them RPBE), the mean absolute error was 0.41 eV (46% of the mean size) in rev-vdW-DF2, 0.50 (55%) in r²SCAN+rVV10, 0.35 (39%) in optB88-vdW and 0.16 (18%) in RPBE. On average rev-vdW-DF2 put the 7 from the gas 0.56 eV (77%) too low, the 5 splittings on the surface 0.29 eV (31%) too low and the 3 recombinations 0.28 eV (22%) too high. In rev-vdW-DF2, 29 differences between them of over 0.2 eV (0.87 on average) were 58% off, and 86% had the right sign. So rev-vdW-DF2 missed our pass mark (0.2 eV and 25%, with differences under 50% off and 85% right in sign). RPBE met it. Trends between faces are barely tested. No measured case had a halogen, a precursor or a large ligand, or was on Mo or a silicide.", "In all 26 whole reactions that were checked against tabulated enthalpies (of metal halides, carbonyls and RuO₄), all four methods put the way from the gaseous precursor to the film too far uphill, by a mean 1.6 to 1.9 eV a molecule (47% to 57% of the mean size). Their spread doesn't show this error, and how it's shared among the steps is unknown.", "That check is of clean faces. Among spectators only two values were checked, water's binding among O on Ru and CO's barrier to burning among O on Rh (with 0.44 of a layer, against the measured 0.5), and the mean absolute error was 0.18 eV (20% of the mean size) in rev-vdW-DF2, 0.33 (37%) in r²SCAN+rVV10, 0.18 (21%) in optB88-vdW and 0.27 (30%) in RPBE. These are too few for a pass.", "A lower arrangement may exist. A fragment that is no step's reactant has seldom had such a start.", "Of 161 random states and tops on covered faces, a search twice as long from another seed found one lower by over 0.1 eV for 29 (18%), by 1.12 eV at most, and only a higher one for 25. It found one for 1 of the 2 that had none.", "In 14 random cases with no spin in the narrower cells, VASP's r²SCAN+rVV10 gave the saddles' heights over their two ends within 0.008 eV of this program's on average (1.0% of their mean size), and 0.04 eV at worst."], "outcome": "The top is a saddle that was converged on DFT's forces, with a negative curvature along its mode. DFT relaxations from its two sides gave the structures before and after it. Those could stop at 0.05 eV/Å, so either may be a shelf and no true minimum.", "top_above_the_reactants_eV": {"covered": {"rev-vdW-DF2": 1.41, "r²SCAN+rVV10": 1.72, "optB88-vdW": 1.49, "RPBE": 1.62, "range": "0.31 eV, 20% of their mean size (0.31 eV without RPBE)"}, "clean": {"rev-vdW-DF2": 1.31, "r²SCAN+rVV10": 1.27, "optB88-vdW": 1.44, "RPBE": 1.71}}, "top_above_the_free_molecule_eV": {"covered": {"rev-vdW-DF2": -0.72, "r²SCAN+rVV10": -0.7, "optB88-vdW": -1.19, "RPBE": 1.58, "range": "2.77 eV, 264% of their mean size (0.49 eV without RPBE)", "signs": "differ, but only by RPBE's"}, "clean": {"rev-vdW-DF2": -0.71, "r²SCAN+rVV10": -1.22, "optB88-vdW": -0.9, "RPBE": 1.42}}, "rise_of_the_top_from_the_clean_face_eV": {"rev-vdW-DF2": 0.0, "r²SCAN+rVV10": 0.52, "optB88-vdW": -0.29, "RPBE": 0.15, "range": "0.81 eV, 338% of their mean size (0.81 eV without RPBE)", "signs": "differ"}, "rates": {"about": "By transition-state theory, at kT/h over the highest in free energy of the top and the two sides, with no tunnelling, diffusion or count of equivalent paths. Where two fragments meet, a constant is per site, and is to be multiplied by both coverages. The adsorbate's atoms vibrate harmonically on a rigid slab, with imaginary modes and those under 50 cm⁻¹ raised to that, which understates the entropy of what is loosely bound. They leave out the layer's own vibrations and the entropy of its arrangements. The products apart have no energy here, so no rise to them is counted.", "°C": [200, 300, 400], "forward": {"rev-vdW-DF2_zero_point_change_to_the_top_eV": -0.2, "rev-vdW-DF2_prefactor_over_the_top_at_300_°C_per_s": "1.6e+12", "log10_rate_constant_per_s": {"rev-vdW-DF2": [-0.8, 1.6, 3.2], "r²SCAN+rVV10": [-4.0, -1.1, 0.9], "optB88-vdW": [-1.5, 0.9, 2.7], "RPBE": [-2.9, -0.2, 1.7], "range": [3.2, 2.7, 2.3], "range_without_RPBE": [3.2, 2.7, 2.3]}}, "from_the_gas": {"about": "Of an ideal gas that is trapped at every collision, and then either leaves or takes this step, on 15 sites a nm². It assumes a free way to where the path begins, which may be a ready hole in the layer, so the real chance may be orders of magnitude lower.", "collisions_per_site_and_s_at_10_Pa": [5000.0, 4500.0, 4200.0], "log10_chance_per_collision_if_the_way_in_is_free": {"rev-vdW-DF2": [0.0, 0.0, -0.1], "r²SCAN+rVV10": [0.0, 0.0, -0.1], "optB88-vdW": [0.0, 0.0, 0.0], "RPBE": [-21.1, -18.3, -16.3], "range": [21.1, 18.3, 16.3], "range_without_RPBE": [0.0, 0.0, 0.1]}}}, "in_rev-vdW-DF2": {"apart": {"Ni(dmap)2*": "O to 1 Al (×2)"}, "along_the_path": {"before": {"eV_against_the_top_on_the_structures_mesh": -1.35, "parting_C6–H7_Å": 1.11, "bonded": "O to 1 Al (×2)"}, "top": {"eV_against_the_top_on_the_structures_mesh": 0.0, "parting_C6–H7_Å": 1.82, "bonded": "H to 1 Al and 1 Ni; O to 1 Al (×2)"}, "after": {"eV_against_the_top_on_the_structures_mesh": -0.86, "parting_C6–H7_Å": 3.15, "bonded": "C to 1 Al; H to 1 Al and 2 Ni; O to 1 Al (×2)"}}, "at_the_top": {"bonds_to_the_slab_Å": {"H7–Ni(s)": [1.7], "H7–Al(s)": [1.86], "O8–Al(s)": [1.94], "O27–Al(s)": [1.88]}, "own_bonds_Å": {"C2–C6": 1.5, "Ni1–O8": 1.93, "C6–O8": 1.38, "C6–C9": 1.48, "Ni1–N12": 2.07, "C9–N12": 1.54, "N12–C13": 1.49, "N12–C17": 1.48, "C21–C25": 1.52, "Ni1–O27": 1.93, "C25–O27": 1.44, "C25–C28": 1.51, "Ni1–N31": 2.06, "C28–N31": 1.5, "N31–C32": 1.48, "N31–C36": 1.48}, "bader_charge_e": -0.98, "bader_charges_e": {"Ni1": 0.78, "C2": 0.02, "C6": 0.45, "O8": -1.23, "C9": 0.23, "N12": -0.88, "C13": 0.29, "C17": 0.29, "C21": 0.02, "C25": 0.48, "O27": -1.22, "C28": 0.26, "N31": -0.92, "C32": 0.29, "C36": 0.31}, "work_function_eV": {"the_layer_alone": 4.25, "with_it": 3.23}, "moment_of_the_cell_μB": 0.28, "wavenumbers_cm-1": "535i 52 58 66 74 92 110 121 131 137 155 161 171 181 188 193 223 233 245 255 271 274 283 303 312 319 341 351 393 409 423 436 450 462 475 486 499 518 612 663 749 785 792 812 845 890 907 923 936 952 963 980 991 999 1031 1062 1067 1079 1087 1104 1133 1142 1158 1164 1168 1189 1197 1213 1266 1279 1284 1309 1332 1341 1345 1365 1375 1382 1392 1399 1402 1409 1415 1420 1422 1427 1431 1436 1440 1446 1447 1451 1456 1467 2765 2840 2894 2899 2904 2911 2912 2915 2926 2945 2946 2948 2981 2985 2995 2998 3015 3017 3029 3035 3066 3074 3078", "to_the_nearest_spectators_Å": ["H3–H(l) 1.92", "H34–H(l) 2.43", "H20–H(l) 2.75"], "structure_Å": "Ni1 0.00 0.00 2.89; C2 -1.15 -3.56 3.44; H3 -0.91 -4.47 2.86; H4 -0.29 -3.37 4.11; H5 -2.03 -3.78 4.05; C6 -1.42 -2.39 2.53; H7 -1.46 -3.42 1.03; O8 -0.36 -1.69 2.02; C9 -2.48 -1.41 2.87; H10 -3.36 -1.83 3.39; H11 -2.84 -0.89 1.95; N12 -1.86 -0.30 3.73; C13 -1.72 -0.83 5.12; H14 -0.96 -1.62 5.14; H15 -1.43 -0.03 5.80; H16 -2.68 -1.25 5.46; C17 -2.83 0.82 3.76; H18 -2.89 1.27 2.76; H19 -2.51 1.57 4.49; H20 -3.83 0.46 4.05; C21 3.12 -0.46 4.01; H22 3.68 -1.29 3.54; H23 3.78 0.01 4.76; H24 2.24 -0.89 4.51; C25 2.72 0.53 2.94; H26 3.62 0.77 2.34; O27 1.74 -0.05 2.05; C28 2.11 1.85 3.37; H29 2.71 2.38 4.13; H30 2.06 2.49 2.47; N31 0.70 1.67 3.87; C32 -0.05 2.91 3.55; H33 -0.09 3.03 2.45; H34 0.45 3.79 3.99; H35 -1.07 2.84 3.94; C36 0.72 1.53 5.34; H37 1.28 2.36 5.79; H38 1.19 0.58 5.63; H39 -0.30 1.56 5.72; Al(s) -2.87 -3.16 -0.15; Ni(s) -0.57 -4.07 -0.26; Al(s) -0.47 -1.54 0.09; Al(s) 1.88 0.14 0.18; H(l) 0.83 -5.25 2.69; H(l) 1.47 5.99 3.99; H(l) -6.54 0.88 3.93"}}, "doubts": ["The barrier to getting through the layer from the gas has no estimate here, and may be what limits this step."], "run_times": ["a search for a fragment's layers with the learned potential PET-MAD (255 atoms): 14,221 s on 16 vCPUs (Intel Xeon).", "anneals by molecular dynamics, and relaxations with a learned potential, and not DFT (151 atoms): 78 s on one shared H100.", "relaxations with a learned potential, and not DFT (151 atoms): 2 s on one shared H100.", "rev-vdW-DF2 relaxation of a slab in our DFT code, 4 runs (151 atoms): 219 to 571 s each on 16 vCPUs (AMD EPYC, Intel Xeon).", "rev-vdW-DF2 single point on a slab in our DFT code, with a search for lower electronic states, 3 runs (151 to 190 atoms): 136 to 860 s each on 16 vCPUs (AMD EPYC, Intel Xeon).", "a search for a fragment's poses with the learned potential PET-MAD (151 atoms): 1,405 s on 16 vCPUs (AMD EPYC).", "a search for a step's saddles with the learned potential PET-MAD, 5 runs (151 to 190 atoms): 660 to 4,256 s each on 16 vCPUs (AMD EPYC, Intel Xeon).", "a search for a fragment's poses among spectators with the learned potential PET-MAD (190 atoms): 798 s on 16 vCPUs (Intel Xeon).", "rev-vdW-DF2 search for a saddle and its ends in our DFT code, with the learned potential PET-MAD choosing the steps, 4 runs (190 atoms): 1,563 to 21,911 s each on 16 vCPUs (AMD EPYC, Intel Xeon).", "r²SCAN+rVV10 single point on a slab in our DFT code, with a search for lower electronic states (151 atoms): 260 s on 16 vCPUs (AMD EPYC).", "optB88-vdW single point on a slab in our DFT code, with a search for lower electronic states (151 atoms): 206 s on 16 vCPUs (Intel Xeon).", "RPBE single point on a slab in our DFT code, with a search for lower electronic states (151 atoms): 88 s on 16 vCPUs (Intel Xeon).", "r²SCAN+rVV10 single point on a slab in our DFT code, with a search for lower electronic states (190 atoms): 394 s on 32 vCPUs (AMD EPYC).", "optB88-vdW single point on a slab in our DFT code, with a search for lower electronic states (190 atoms): 800 s on 32 vCPUs (Intel Xeon).", "RPBE single point on a slab in our DFT code, with a search for lower electronic states (190 atoms): 177 s on 32 vCPUs (AMD EPYC).", "rev-vdW-DF2 force constants of an adsorbate by finite differences in our DFT code, 7 runs (190 atoms): 738 to 2,032 s each on 16 vCPUs (AMD EPYC, Intel Xeon)."]}